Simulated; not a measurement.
{"formula": "MgPd8Pt2", "space_group": "C2/m", "property": "electric field gradients and quadrupole couplings", "method": {"name": "r²SCAN", "program": "our DFT code", "known_error": "These runs use our DFT code's usual PAW data, as the ground state did."}, "notes": ["The gradients are for atoms at rest. Vzz is the tensor's principal value of largest size. A coupling is the size of eQVzz/h, for the isotope's tabulated quadrupole moment Q (Stone, IAEA, INDC(NDS)-0833, 2021). A site's number counts its element's sites in the structure's order.", "Spin–orbit coupling is left out, which can move the gradients at and beside Pt. In our tests it moved some heavy elements' by next to nothing, and Bi's in Bi₂Se₃ by over half.", "We haven't compared a gradient at Pt with measurement, so the known error doesn't cover it.", "The gradients are those of the magnetic state, whose order, uneven filling of the orbitals or slight distortion can give a site a gradient or an asymmetry that the structure's symmetry forbids. Where it makes a site's atoms differ, the largest is given. An NQR line leaves out the hyperfine field of that order, which would split it."], "caution": "Some of these results are doubtful; see the notes after them.", "values": {"sites": {"Mg": {"Vzz_1e21_V_per_m2": 0.14, "asymmetry": 0.42, "isotope": "25Mg", "quadrupole_coupling_size_MHz": 0.677, "highest_NQR_line_MHz": 0.197}, "Pd1": {"Vzz_1e21_V_per_m2": -1.93, "asymmetry": 0.8, "isotope": "105Pd", "quadrupole_coupling_size_MHz": 30.7, "highest_NQR_line_MHz": 8.4}, "Pd2": {"Vzz_1e21_V_per_m2": -0.69, "asymmetry": 0.89, "isotope": "105Pd", "quadrupole_coupling_size_MHz": 11.0, "highest_NQR_line_MHz": 2.96}, "Pd3": {"Vzz_1e21_V_per_m2": 1.4, "asymmetry": 0.69, "isotope": "105Pd", "quadrupole_coupling_size_MHz": 22.3, "highest_NQR_line_MHz": 6.21}, "Pd4": {"Vzz_1e21_V_per_m2": -0.96, "asymmetry": 0.8, "isotope": "105Pd", "quadrupole_coupling_size_MHz": 15.3, "highest_NQR_line_MHz": 4.18}, "Pt": {"Vzz_1e21_V_per_m2": -3.89, "asymmetry": 0.0, "Vzz_axis": "at 39° to its shortest bond (to Pd)"}}}, "structure": {"cell": {"a": 14.131, "b": 3.926, "c": 6.167, "beta": 105}, "sites": [["Mg", "2a", 0, 0, 0], ["Pd", "4i", 0.0904, 0, 0.4507], ["Pd", "4i", 0.1819, 0, 0.9093], ["Pd", "4i", 0.3646, 0, 0.8205], ["Pd", "4i", 0.455, 0, 0.2718], ["Pt", "4i", 0.2746, 0, 0.3671]], "relaxed_in": "r²SCAN", "starting_structure": "a calculated one from the Alexandria database"}, "ground_state": {"method": "r²SCAN", "program": "our DFT code", "energy_above_hull_meV_per_atom": 25, "magnetic_order": "ferromagnetic", "kind_of_order_is_decided_in_this_method": false}, "notes_on_the_results": {"notes": ["By Löwdin's projections in our DFT code, Pt's d orbitals hold 8.98 electrons, and dxy + dx²−y² − (dxz + dyz)/2 − dz² is −0.07, with z along the axis of Vzz. These counts move charge from anions to cations, so they compare only between sites with like neighbours, and to about 0.03 electron. A positive imbalance makes Vzz more positive, but uneven p orbitals, which aren't counted, often outweigh it.", "The gradient at Pd1, Pd2, Pd3, Pd4 and Pt is what is left of large parts that cancel. In our repeats of gradients over 0.3 × 10²¹ V/m² that passed our other checks, our DFT code's and VASP's sizes differed by over a quarter at 3 of 36 sites of Pd.", "At Mg, Pd1, Pd2, Pd3 and Pd4, a coarser mesh of k-points may change the gradient by up to a quarter, or by 0.04 × 10²¹ V/m² where it is small.", "Where the asymmetry is near 1, Vzz's sign and axis say little.", "The remaining notes are on the crystal's structure and ground state.", "The magnetic order is undecided, since the lowest states are too close to rank with confidence. DFT often gives a metal weak moments that the real one lacks, so this one's may not be real.", "The moments vanish in a run with spin–orbit coupling, so the magnetic order that is given may exist only without it."]}, "run_times": {"this_property": ["Our DFT code, r²SCAN single point with electric field gradients (11 atoms, 1,280 k-points, spin-polarised): 12 min on 16 vCPUs (Intel Xeon).", "Our DFT code, r²SCAN single point with electric field gradients on a coarser k-mesh as a check (11 atoms, 600 k-points, spin-polarised): 92 s on 16 vCPUs (Intel Xeon).", "Our DFT code, r²SCAN single point (11 atoms, 600 k-points, spin-polarised): 88 s on 16 vCPUs (AMD EPYC).", "Together these used 4.0 vCPU-hours."]}}